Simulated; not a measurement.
{"formula": "Dy3Ir4Ge13", "space_group": "Pm-3n", "property": "Bader charges", "method": {"name": "r²SCAN, with Bader's analysis of the density", "program": "our DFT code", "known_error": "In our tests on ten compounds of lanthanides with 4f in the core, our DFT code's charge on the lanthanide was 0.03 to 0.08 e higher than VASP's, and no other element's differed by more."}, "notes": ["Sites are numbered by element in the order of the structure's list, and are given only where an element's atoms differ by 0.05 e or more.", "A Bader charge is not an oxidation state: in a salt it's usually smaller, and in an alloy it also counts how the atoms share the space.", "Our own script averages the atoms' charges, and gives any maximum of the density on a bond between two like atoms of a non-metal or metalloid to those atoms.", "Electrons between the atoms, as in an electride, count as an atom's unless the density has a maximum there.", "The values leave out spin–orbit coupling.", "The remaining notes are on the crystal's structure and ground state.", "Dy is calculated as trivalent, with its 4f electrons held in the core, so their moment and levels are left out. Its PAW file is pslibrary's, regenerated with an added f projector that was set by agreement with VASP.", "The ground state's values with spin–orbit coupling are our DFT code's without it, plus the changes that VASP finds in r²SCAN, since our DFT code can't add it with our PAW files that hold 4f electrons in the core."], "values": {"mean_charges_e": {"Dy": 1.66, "Ir": -1.17, "Ge": -0.02}, "charges_of_unlike_sites_e": {"Ge1": -0.16, "Ge2": -0.01}, "mean_basin_volumes_Å3": {"Dy": 15.7, "Ir": 20.6, "Ge": 17.8}}, "structure": {"cell": {"a": 8.974}, "sites": [["Dy", "6c", 0.25, 0, 0.5], ["Ir", "8e", 0.25, 0.25, 0.25], ["Ge", "2a", 0, 0, 0], ["Ge", "24k", 0, 0.1444, 0.3063]], "relaxed_in": "r²SCAN", "starting_structure": "a calculated one from the Materials Project"}, "ground_state": {"method": "r²SCAN", "program": "our DFT code", "energy_above_hull_meV_per_atom": 59, "magnetic_order_without_4f_moments": "none"}, "run_times": {"this_property": ["Our DFT code, r²SCAN single point with Bader charges (40 atoms, 128 k-points): 77 s on 16 vCPUs (Intel Xeon)."]}}